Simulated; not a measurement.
{"formula": "Rb3SmSc2Te6", "space_group": "C2/m", "property": "relaxed structure and formation energy", "method": {"name": "r²SCAN+rVV10", "program": "our DFT code"}, "notes": ["A learned potential took the relaxation's first steps, and DFT finished it. No distortion of lower symmetry was looked for, except any that an order of spins or orbitals brings, so the crystal may be unstable against one.", "The hull is built from a list of measured and predicted phases of these elements, in the same method. Most of those were relaxed by a learned potential and then loosely by DFT, which in a few left the potential's cell as it was.", "A label such as Rb1 counts that element's sites, in the structure's order.", "The formation energy is relative to bcc Rb, rhombohedral Sm, hcp Sc (ferromagnetic in r²SCAN+rVV10, unlike the real metal; the moments lower that metal by about 40 meV per Sc atom) and trigonal Te.", "Our list of phases has no other structure of this formula, so none was compared.", "Sm is calculated as trivalent, with its 4f electrons held in the core, so their moment and levels are left out. Its PAW file is pslibrary's, regenerated with an added f projector that was set by agreement with VASP.", "Holding 4f in the core leaves false steps in formation energy from one lanthanide to the next. The energy above the hull mostly cancels these steps. A frozen 4f shell overstates the lanthanides' contraction. In our r²SCAN tests against measured cells, insulators' volumes were typically 2% too large with Pr or Nd and 1 to 2% too small with Dy to Tm, against 0.5% too large with Y, La or Lu. Sm's empty 4f level may really lie below the conduction band, and narrow the gap.", "The gap in r²SCAN+rVV10 is typically 20 to 30% too narrow, by our tests."], "structure": {"cell": {"a": 7.603, "b": 13.167, "c": 8.786, "beta": 106.8}, "sites": [["Rb", "2a", 0, 0, 0], ["Rb", "4g", 0, 0.3389, 0], ["Sm", "2d", 0, 0.5, 0.5], ["Sc", "4h", 0, 0.1674, 0.5], ["Te", "4i", 0.2157, 0, 0.6943], ["Te", "8j", 0.2402, 0.3255, 0.6967]], "relaxed_in": "r²SCAN+rVV10", "before_relaxation": {"source": "a calculated one from the Alexandria database", "space_group": "C2/m", "cell": {"a": 7.677, "b": 13.296, "c": 8.894, "beta": 106.79}, "sites": [["Rb", "2a", 0, 0, 0], ["Rb", "4g", 0, 0.338, 0], ["Sm", "2d", 0, 0.5, 0.5], ["Sc", "4h", 0, 0.1673, 0.5], ["Te", "4i", 0.2147, 0, 0.6924], ["Te", "8j", 0.2395, 0.3253, 0.6942]]}}, "values": {"formation_energy_eV_per_atom": -1.53, "energy_above_hull_meV_per_atom": 9, "band_gap_eV": 1.25, "gap_is_direct": false, "least_direct_gap_eV": 1.82, "density_g_per_cm3": 4.98, "volume_Å3_per_atom": 35.08, "magnetic_order_without_4f_moments": "none", "dimensions_of_bonding": 3, "is_polar": false, "nearest_neighbours_Å": {"Sc–Te": 2.97, "Sm–Te": 3.12, "Rb–Te": 3.53}, "neighbours": {"Rb1": "6 Te (2 at 3.53 and 4 at 3.64 Å)", "Rb2": "6 Te (2 at 3.56, 2 at 3.61 and 2 at 3.64 Å)", "Sm": "6 Te (2 at 3.12 and 4 at 3.13 Å) [SmTe₆ octahedron, angles 85 to 95°]", "Sc": "6 Te (4 at 2.97 and 2 at 2.98 Å) [ScTe₆ octahedron, angles 84 to 92°]", "Te1": "2 Sc at 2.97 Å, 1 Sm at 3.12 Å and 3 Rb (1 at 3.53 and 2 at 3.61 Å)", "Te2": "2 Sc at 2.97 and 2.98 Å, 1 Sm at 3.13 Å and 3 Rb (1 at 3.56 and 2 at 3.64 Å)"}, "lowest_mixture_of_other_formulas": [{"formula": "RbScTe2", "space_group": "R-3m", "share_of_atoms": 0.667, "formation_energy_eV_per_atom": -1.474, "structure_is_by_analogy": true}, {"formula": "RbSmTe2", "space_group": "R-3m", "share_of_atoms": 0.333, "formation_energy_eV_per_atom": -1.669, "structure_is_from": "the Materials Project"}], "energy_above_that_mixture_meV_per_atom": 9}, "notes_on_the_results": {"notes": ["Through its 6 Te, Sm shares edges with 6 Sc. Through its 6 Te, Sc shares edges with 3 Sm and 3 Sc. That count leaves out Rb.", "No moments survive from a start with parallel spins.", "The band gap is indirect, from Γ to the zone-boundary point k = (0, 1, 0). The least direct gap lies at Γ. The calculation leaves out spin–orbit coupling, which may narrow its gap. In our tests on 257 tellurides, it took 0.2 eV off the gap in the median, and up to 0.6. Here k is in the reciprocal axes of the conventional cell.", "A further run with spin–orbit coupling gave no result, since in it the electrons did not reach self-consistency."], "on_the_method": {"known_error": "On compounds with a large volume per atom in our tests, it missed measured formation enthalpies by 0.06 eV per atom and volumes by 1.7% on average. Its competing phases and elements may have used any of our builds. Put on one zero, their energies agreed within 0.13 meV per atom in nine of ten, but about one magnetic run in fifty ended in another state."}}, "run_times": {"relaxation_and_ground_state": ["The learned potential PET-OMat, first guess at the structure, which DFT may not use (12 atoms): 8 s on 4 vCPUs (Intel Xeon).", "Our DFT code, r²SCAN+rVV10 single point (12 atoms, 3×3×3 k-mesh, spin-polarised): 52 s on 4 vCPUs (Intel Xeon).", "Our DFT code, r²SCAN+rVV10 relaxation, 2 runs (12 atoms): 12 s (100 k-points, 2 steps) and 18 s (3×3×3 k-mesh, 6 steps) on 16 vCPUs (Intel Xeon).", "Our DFT code, r²SCAN+rVV10 single point with band energies, 2 runs (12 atoms, 3×3×3 k-mesh): 6 s (bands at 32 k-points) and 25 s (bands at 73 k-points) on 16 vCPUs."]}}